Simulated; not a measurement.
{"formula": "La3Al2RhO9", "space_group": "P-3m1", "property": "orbital make-up of the electronic states", "method": {"name": "r²SCAN, with Löwdin's projections of the states", "program": "our DFT code", "known_error": "In our tests on 61 crystals, our DFT code and VASP agreed within 0.05 eV on a centre and 1 point on a share nine times in ten, but another choice of orbitals often changes a share by 10 to 60% of itself, and typically moves a centre by 0.1 eV, or by 0.3 for an early metal's d and 0.7 for a metal's p."}, "notes": ["Our DFT code projects the states on free atoms' orbitals, made orthogonal by Löwdin's method, and our own script averages over energy, so counts and shares are approximate.", "A shell's centre is the mean energy of the middle 80% of its filled states, over all its element's atoms, and its marks are the means around their 10% and 90% points. Its count includes its share of the bonds, so a formally empty shell has one too.", "What a shell has below the lowest energy that is counted, as in the 2s bands of N, O and F, is left out, so its count can be short.", "Energies are from the valence-band top, and states are counted down to −12 eV. A shell may have gaps between its marks, so its centre is a mean and needn't be a level. Weight in a distant band can pull a mark far out, and the centre too.", "The shares of the highest filled and the lowest empty state are means over any states that are degenerate with them. Those within 0.3 eV can differ, since a flatter band nearby can outweigh that state.", "The rest of the states lies in shells that aren't named, such as most elements' outer s, or in no orbital, as between the atoms. Most metals' empty p shells aren't projected on, so their neighbours' counts and shares take in part of that weight.", "The d shell of La is wide enough to take in part of the neighbours' states, so its weight in the filled states can be too high.", "The f shell of La is empty in the free atom, so its count is mixed in from other states, and its weight in the filled states depends much on the projection.", "r²SCAN puts the empty f levels of La too low, so their share of the lowest empty states can be too high.", "The remaining notes are on the crystal's structure and ground state.", "In our tests on compounds of Rh, Ir, Pd, Pt or Au with oxygen or a halogen, the gap in r²SCAN was typically 30 to 50% narrower than HSE06's, which may itself be too wide."], "values": {"filled_shells": {"La 5d": {"electrons_per_atom": 1.1, "centre_eV": -4.07, "lower_mark_eV": -6.1, "upper_mark_eV": -1.7}, "La 4f": {"electrons_per_atom": 0.2, "centre_eV": -2.92, "lower_mark_eV": -5.4, "upper_mark_eV": -0.8}, "Al 3p": {"electrons_per_atom": 0.6, "centre_eV": -5.52, "lower_mark_eV": -6.8, "upper_mark_eV": -3.2}, "Rh 4d": {"electrons_per_atom": 7.2, "centre_eV": -2.68, "lower_mark_eV": -6.3, "upper_mark_eV": -0.1}, "O 2p": {"electrons_per_atom": 5.0, "centre_eV": -3.76, "lower_mark_eV": -6.3, "upper_mark_eV": -1.7}}, "shares_within_0.3_eV_of_the_valence_band_top_percent": {"Rh 4d": 57, "O 2p": 36, "La 5d": 3, "La 4f": 2, "the rest": 1}, "shares_within_0.3_eV_of_the_conduction_band_bottom_percent": {"Rh 4d": 51, "O 2p": 21, "La 5d": 10, "La 4f": 5, "Al 3p": 2, "the rest": 12}, "shares_of_the_highest_filled_state_percent": {"Rh 4d": 55, "O 2p": 40, "La 4f": 2, "La 5d": 1, "the rest": 1}, "shares_of_the_lowest_empty_state_percent": {"Rh 4d": 59, "O 2p": 20, "La 4f": 2, "Al 3p": 2, "the rest": 16}}, "structure": {"cell": {"a": 5.419, "c": 6.669}, "sites": [["La", "1a", 0, 0, 0], ["La", "2d", "1/3", "2/3", 0.3372], ["Al", "2d", "1/3", "2/3", 0.8431], ["Rh", "1b", 0, 0, 0.5], ["O", "3e", 0.5, 0, 0], ["O", "6i", 0.1722, 0.8278, 0.6757]], "relaxed_in": "r²SCAN", "starting_structure": "a calculated one from the Alexandria database"}, "ground_state": {"method": "r²SCAN", "program": "our DFT code", "energy_above_hull_meV_per_atom": 43, "magnetic_order": "none"}, "run_times": {"this_property": ["Our DFT code, r²SCAN single point with density of states (15 atoms, 144 k-points, 1,296-point k-mesh for the density of states): 16 s on 16 vCPUs (AMD EPYC)."]}}